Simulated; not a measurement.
{"title": "Cl* + H* → HCl(g), at two neighbouring rebonded atoms at a step's foot (Si–Cl and Si–H) on otherwise H-covered Si(001)-2×1 with rebonded SB steps", "sort": "recombinative desorption", "process": "epitaxy on Si from the vapour, or its doping, pretreatment or contamination", "equation": "Cl* + H* → HCl(g)", "surface": "H-covered Si(001)-2×1 with rebonded SB steps: a strip of the top layer, three dimers long, that repeats every eight surface spacings. The steps cross its dimer rows, and the lower terrace's first atoms are bonded to their edges. Each dangling bond bears H, except at the reacting site. The site is two neighbouring rebonded atoms at a step's foot (Si and Si), of which the first bears Cl and the second H. In the equation, * marks a group on the surface.", "series": [{"series": "recombinative desorption, as the face changes (reaction: Cl* + H* → HCl(g); crystal: Si; cover of the other sites: H)", "what_changes": "the face", "here": "(001)-2×1 with rebonded SB steps, at two neighbouring rebonded atoms at a step's foot (Si–Cl and Si–H)"}, {"series": "recombinative desorption, as the reaction changes (crystal: Si; face: (001)-2×1 with rebonded SB steps; cover of the other sites: H; site: two neighbouring rebonded atoms at a step's foot)", "what_changes": "the reaction", "here": "Cl* + H* → HCl(g), at two neighbouring rebonded atoms at a step's foot (Si–Cl and Si–H)"}, {"series": "recombinative desorption, as the cover of the other sites changes (reaction: Cl* + H* → HCl(g); crystal: Si; face: (001)-2×1 with rebonded SB steps; at two neighbouring rebonded atoms at a step's foot (Si–Cl and Si–H))", "what_changes": "the cover of the other sites", "here": "H"}, {"series": "recombinative desorption, as the site changes (reaction: Cl* + H* → HCl(g); crystal: Si; face: (001)-2×1 with rebonded SB steps; cover of the other sites: H)", "what_changes": "the site", "here": "at two neighbouring rebonded atoms at a step's foot (Si–Cl and Si–H)"}, {"series": "recombinative desorption, as the site's atoms change (reaction: Cl* + H* → HCl(g); crystal: Si; face: (001)-2×1 with rebonded SB steps; cover of the other sites: H; site: two neighbouring rebonded atoms at a step's foot)", "what_changes": "the site's atoms", "here": "at two neighbouring rebonded atoms at a step's foot (Si–Cl and Si–H)"}], "method": {"slab": "The slab has 7 atomic layers, and was built at the bulk's r²SCAN+rVV10 lattice constants. Its lowest two layers are held, as is the underside's ending of H. The top's reconstruction and cover were chosen, and weren't tested against others. For this record DFT relaxed all but the 128 held atoms of the slab's 296 (Si₂₀₄H₉₁Cl), in a periodic cell of 15.37 by 30.75 Å at 90° (4.73 nm²) that is 25 Å high.", "dft": "Plane-wave PAW DFT in our DFT code, with a cutoff of 510 eV (around which the plane waves fade out), the single k-point (0.25, 0.25), Gaussian smearing of 0.02 eV and a dipole correction. Each gas is one molecule in a box, at the same cutoff. Structures were converged on r²SCAN+rVV10's own forces, to 0.03 eV/Å unless a doubt says otherwise, by our optimiser, in which a learned potential only chooses the next point. Each energy is then a single point with a search for lower electronic states, magnetic ones included. The values in HSE06-D3(BJ), rev-vdW-DF2, RPBE and ωB97M-V are such single points on r²SCAN+rVV10's structures, and not those methods' own minima or saddles. RPBE has no dispersion term, so can put a state that dispersion binds, as it does a large adsorbed molecule, far too high.", "search": "Paths were searched with the potential PET-MAD (PET-MAD-S 1.6, learned from r²SCAN without spin), with D3(BJ) added. From 1 choice of reacting atoms it relaxed 283 poses with the bonds half made, tried to climb from 2 of them to saddles, and drove the bonds from 30 other starts, and found 29 paths, repeats included. One of the lowest paths was then tried in DFT. A path, or another reaction altogether, may exist.", "zero_point_terms": "They are harmonic, from the vibrations of 9 atoms at and around the reacting bonds, with all the others held. Each is for r²SCAN+rVV10's own states, and needn't suit a method whose value is between others."}, "known_errors": ["This sort of step missed our check against measurements. Against 6 measured barriers to the desorption of H₂ from Si, Ge and diamond, and of HCl and HBr from Ge, with zero-point terms added and the lowest of our mechanisms for each, r²SCAN+rVV10 was off by 0.33 eV on average (15% of their mean size), and too high in 4. On the same structures the error was 0.34 eV (15%) in HSE06-D3(BJ), 0.43 eV (19%) in rev-vdW-DF2, 0.49 eV (21%) in RPBE. Of 8 differences over 0.3 eV between those cases, r²SCAN+rVV10 had the right sign in 8, and was off by 0.63 eV (39%) on average. Most of the references rest on desorption peaks with an assumed prefactor, and are uncertain by about 15%. The largest misses, on diamond, are each for one mechanism. ", "In 94 random steps of this kind, a second search with two to four times the tries found a path more than 0.1 eV lower, or one with no barrier, in 6, where barriers averaged 1.0 eV. Six slower ones hadn't ended, and neither search can find a mechanism that wasn't among its routes.", "On our structures, mostly of non-metals, VASP's single points repeated 133 of r²SCAN+rVV10's barriers to 0.008 eV on average (1% of their mean size), and 159 reaction energies to 0.012 eV (1%). A finer k-mesh moved such values by under 0.01 eV on average (under 1%), and by 0.17 eV at most.", "Energies are electronic ones, extrapolated to no smearing, with no zero-point, thermal or entropy terms and no spin–orbit coupling. They hold for this slab and coverage, and the slab's size wasn't varied for this case."], "reacting_bonds": {"where_the_product's_search_began": "the two groups join and leave", "bonds_to_form": ["Cl296–H295"], "bonds_to_break": ["Si24–H295"], "bonds_free_to_break_or_stay": ["Si23–Cl296"]}, "outcome": "No path for this step was found, so the barrier is unknown. One search ended thus: “The search hadn't ended after 238 DFT calculations.” The product is the lowest that a separate search with the potential found, relaxed by DFT.", "values": [{"quantity": "barrier", "definition": "No path was found.", "eV": null}, {"quantity": "reaction energy", "definition": "The energy of the products apart less that of the surface before the step. It's negative where the step releases energy. The surface after is the lowest of 3 relaxed forms.", "eV": {"r²SCAN+rVV10": 3.18, "HSE06-D3(BJ)": 3.17, "rev-vdW-DF2": 3.11, "RPBE": 2.77, "ωB97M-V": 3.53}, "agreement": "The slab's 4 methods with dispersion agree on the sign, and span 0.42 eV, or 13% of r²SCAN+rVV10's value. RPBE, without dispersion, has the same sign as r²SCAN+rVV10.", "zero_point_term_to_add_eV": {"r²SCAN+rVV10": -0.08}}], "states": {"about": "All of these are r²SCAN+rVV10's, unless a key names another method. An atom's number is its place in the cell, and a bonded neighbour is any atom within about 1.3 times the sum of the covalent radii, which at a saddle can be a mere contact. Energies count from the surface before the step, with any arriving gas far away. Stiff vibrations are the harmonic ones above 1300 cm⁻¹, of the atoms around the reacting bonds alone. Bader's charges are left out where their basins were doubtful, and on a slab with covalent bonds between like atoms, where their signs can mislead. Löwdin's are on another scale, and are too positive by the electrons that their orbitals miss, as their mean shows. Atoms' moments are Hirshfeld's. A slab's gap and edges are those of the whole thin slab at its k-points, surface states and underside included, so they aren't the material's own. Those points omit Γ, so they can overstate even the slab's gap, and serve only to compare states. Where a molecule has no bound empty level, its LUMO is a state of its box. The dipole is the whole cell's, and is positive where its positive end is on top.", "in_order": [{"state": "the surface before the step", "is": "a minimum", "energy_eV": 0.0, "lengths_Å": {"Cl296–H295": 3.8, "Si24–H295": 1.49, "Si23–Cl296": 2.09}, "stiff_vibrations_per_cm": [2165], "bonded_neighbours_Å": {"Si23": "Cl296 2.09, Si55 2.39, Si54 2.40, Si27 2.51", "Si24": "H295 1.49, Si55 2.39, Si56 2.40, Si28 2.50", "H295": "Si24 1.49", "Cl296": "Si23 2.09"}, "loewdin_charges_e": {"Si23": 0.39, "Si24": 0.17, "H295": -0.04, "Cl296": -0.25, "mean of all atoms": 0.04}, "gap_eV": {"r²SCAN+rVV10": 1.42, "HSE06-D3(BJ)": 1.85}, "band_edges_from_the_vacuum_eV": {"r²SCAN+rVV10": {"highest_filled": -5.33, "lowest_empty": -3.92}, "HSE06-D3(BJ)": {"highest_filled": -5.57, "lowest_empty": -3.72}}, "dipole_e_Å": 0.35}, {"state": "the surface after the step", "is": "a minimum", "bonded_neighbours_Å": {"Si23": "Si55 2.37, Si54 2.38, Si27 2.50", "Si24": "Si55 2.37, Si56 2.38, Si28 2.50"}, "loewdin_charges_e": {"Si23": 0.04, "Si24": 0.04, "mean of all atoms": 0.04}, "moments_muB": {"cell": 0.0, "Si24": 0.59, "Si23": -0.59}, "gap_eV": {"r²SCAN+rVV10": 1.2, "HSE06-D3(BJ)": 1.56}, "band_edges_from_the_vacuum_eV": {"r²SCAN+rVV10": {"highest_filled": -5.09, "lowest_empty": -3.89}, "HSE06-D3(BJ)": {"highest_filled": -5.27, "lowest_empty": -3.71}}, "dipole_e_Å": 0.45}, {"state": "the leaving gas", "is": "a molecule of HCl", "lengths_Å": {"Cl296–H295": 1.28}, "stiff_vibrations_per_cm": [2972], "bonded_neighbours_Å": {"H295": "Cl296 1.28", "Cl296": "H295 1.28"}, "loewdin_charges_e": {"H295": 0.28, "Cl296": -0.19, "mean of all atoms": 0.05}, "homo_lumo_gap_eV": {"r²SCAN+rVV10": 7.77, "HSE06-D3(BJ)": 8.29}}]}, "structures": {"about": "Positions in Å of the reacting groups and the atoms that hold them, with the vacuum along +z. The slab is periodic in its plane, so two bonded atoms may be printed a cell apart. The minima and saddles are r²SCAN+rVV10's.", "the surface before the step": "Si23 7.71 10.64 13.71; Si24 11.51 10.64 13.74; Si27 7.75 13.15 13.57; Si28 11.47 13.13 13.57; Si54 5.76 9.87 12.55; Si55 9.62 9.84 12.52; Si56 13.45 9.88 12.56; H295 11.49 10.14 15.15; Cl296 7.73 9.94 15.68", "the surface after the step": "Si23 7.70 10.65 13.69; Si24 11.52 10.65 13.70; Si27 7.75 13.15 13.56; Si28 11.47 13.15 13.56; Si54 5.76 9.87 12.55; Si55 9.61 9.83 12.54; Si56 13.46 9.87 12.55"}, "run_times": ["relaxations with the learned potential PET-MAD and D3(BJ) (296 atoms): 42 s on 8 vCPUs (AMD EPYC).", "search for the step's paths with the learned potential PET-MAD and D3(BJ), 2 runs (296 atoms): 2,533 to 9,291 s each on 16 vCPUs (AMD EPYC).", "r²SCAN+rVV10 relaxation in our DFT code, with the learned potential PET-MAD choosing the steps, 6 runs (294 to 296 atoms): 125 to 2,582 s each on 16 vCPUs (AMD EPYC, Intel Xeon).", "a run of our DFT code that needed more memory, 11 runs (294 to 296 atoms): 175 to 17,985 s each on 16 vCPUs (AMD EPYC, Intel Xeon).", "r²SCAN+rVV10 single point in our DFT code, with a search for lower electronic states, 7 runs (294 to 296 atoms): 187 to 1,324 s each on 32 vCPUs (AMD EPYC, Intel Xeon).", "r²SCAN+rVV10 search for saddles and their ends in our DFT code, with the learned potential PET-MAD choosing the steps, 2 runs (296 atoms): 48,199 to 54,164 s each on 32 vCPUs (AMD EPYC, Intel Xeon).", "search for the lowest product with the learned potential PET-MAD and D3(BJ) (296 atoms): 200 s on 16 vCPUs (Intel Xeon).", "r²SCAN+rVV10 relaxation of a molecule in our DFT code, with the learned potential PET-MAD choosing the steps (2 atoms): 19 s on 8 vCPUs (AMD EPYC).", "r²SCAN+rVV10 single point of a molecule in our DFT code, with a search for lower electronic states (2 atoms): 23 s on 8 vCPUs (AMD EPYC).", "rev-vdW-DF2 single point of a molecule in our DFT code, with a search for lower electronic states (2 atoms): 15 s on 8 vCPUs (AMD EPYC).", "RPBE single point of a molecule in our DFT code, with a search for lower electronic states (2 atoms): 9 s on 8 vCPUs (AMD EPYC).", "HSE06-D3(BJ) single point of a molecule in our DFT code, with a search for lower electronic states (2 atoms): 16 s on 8 vCPUs (AMD EPYC).", "ωB97M-V single point of a molecule in our DFT code, with a search for lower electronic states (2 atoms): 38 s on 8 vCPUs (AMD EPYC).", "rev-vdW-DF2 single point in our DFT code, with a search for lower electronic states, 2 runs (294 to 296 atoms): 161 to 388 s each on 32 vCPUs (AMD EPYC).", "RPBE single point in our DFT code, with a search for lower electronic states, 2 runs (294 to 296 atoms): 284 to 381 s each on 16 vCPUs (AMD EPYC).", "HSE06-D3(BJ) single point in our DFT code, with a search for lower electronic states, 2 runs (294 to 296 atoms): 41 to 43 s each on one H200.", "ωB97M-V single point in our DFT code, with a search for lower electronic states, 2 runs (294 to 296 atoms): 205 to 263 s each on one H200.", "r²SCAN+rVV10 force constants by finite differences in our DFT code, 2 runs (294 to 296 atoms): 1,683 to 6,660 s each on 16 vCPUs (AMD EPYC).", "r²SCAN+rVV10 force constants by finite differences in our DFT code (2 atoms): 29 s on 8 vCPUs (AMD EPYC)."]}